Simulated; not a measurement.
{"formula": "YAlGe", "space_group": "Cmcm", "property": "Seebeck coefficient against doping and temperature", "of": {"carriers": "electrons"}, "method": {"name": "Boltzmann equation at a constant relaxation time, on HSE06's bands with spin–orbit coupling, as our own script fitted them to its levels and r²SCAN's", "program": "The DFT code and BoltzTraP2 26.3.1", "known_error": "In our tests on five undoped semimetals at 300 K, it had the wrong sign in two, and missed the measured coefficients by 8 to 79 μV/K, while it gave another, Fe₂VAl, a false gap of about 1 eV. In later tests with the DFT code on ScAs and WSi₂, whose bands overlap by over 1 eV, it had the right signs, and missed their small coefficients by up to 7 μV/K. Our only test on a doped crystal whose bands overlap by over 0.1 eV in r²SCAN was Cu₃SbSe₄, which is really a semiconductor, and there it missed measured coefficients by up to 370 μV/K."}, "notes": ["Each mass is that of one parabolic band with as many electrons and the same conductivity or Seebeck coefficient. Those are of the electrons alone, and count the undoped crystal's own among them. The Seebeck mass is null where no such band was found.", "The values without an axis are for grains of all orientations side by side.", "While one sign of carrier conducts, the coefficient depends on how the relaxation time changes with energy, and not on its length. The second set of values has scattering in proportion to the density of states, which in doped crystals missed measurements by more, nearly always falling short, and sometimes had the wrong sign. Among undoped semimetals it had the measured sign in CoSi, NbP, NbAs, TaAs and ScAs, but on r²SCAN's bands not in Fe₂VAl.", "Doping only moves the Fermi level in the static crystal's bands, which is crude at 10²¹ per cm³. Phonon drag and polarons are left out, and whether the crystal can be so doped or so heated isn't calculated."], "caution": "Some of these results are doubtful; see the notes after them.", "values": {"seebeck_coefficient_microvolt_per_K": null}, "structure": {"cell": {"a": 4.032, "b": 10.476, "c": 5.758}, "sites": [["Y", "4c", 0, 0.3101, 0.25], ["Al", "4a", 0, 0, 0], ["Ge", "4c", 0, 0.6049, 0.25]], "relaxed_in": "r²SCAN", "starting_structure": "a measured one from the Crystallography Open Database"}, "ground_state": {"method": "r²SCAN", "program": "dft", "energy_above_hull_meV_per_atom": 0, "magnetic_order": "none"}, "notes_on_the_results": {"notes": ["The interpolation misses further points by about 15 meV, which is more than our check allows. So the figures are only a guide, and aren't counted as this crystal's values.", "The bands are r²SCAN's, corrected by a fit to HSE06's own levels at 103 k-points. Near the edges the fit misses a point that is left out of it by about 19 meV, on average.", "The bands have an overlap of 2.12 eV, against an overlap of 1.88 eV in r²SCAN with spin–orbit coupling. A narrow gap or an overlap can change much with the method, and these results with it.", "Within 0.3 eV of their bottom, the conduction bands have minima at a point near k = (0.42, 0, 0.14) (4 valleys). Here k is in the reciprocal axes of the conventional cell. Valleys with a barrier of under 15 meV between them count as one.", "BoltzTraP2 interpolated the bands from 848 k-points that symmetry leaves distinct, and misses further points in and around the overlap by about 15 meV.", "If the real crystal has a gap, even HSE06 may leave it too narrow or closed, since the structure was relaxed without one, which can move the bonds that set it.", "The undoped crystal's own electrons and holes change the coefficient by 10 μV/K or more up to 10²¹ per cm³ at 300 K, up to 10²¹ at 600 K and up to 10²¹ at 900 K, and the second set's often at heavier doping and lower temperature too. Those values, of which some even have their sign reversed, hang on the overlap, and on giving electrons and holes the same relaxation time.", "The undoped values hang on the overlap, and the coefficient above all on the assumption that electrons and holes have the same relaxation time. At 300, 600 and 900 K the two sets disagree even in its sign, so the bands alone don't settle it.", "No doping that was calculated gives the coefficient the carriers' own sign, so they have no power factor.", "The remaining notes are on the crystal's structure and ground state.", "Learned potentials relaxed some other structures of this formula and put them higher, and DFT didn't calculate them, so one may still be lower."]}, "run_times": {"this_property": ["r²SCAN+SOC single point with band energies, 11 runs (6 atoms, 400 k-points): from 10 s (bands at 18 k-points) to 19 s (bands at 146 k-points) on 16 vCPUs (AMD EPYC), summing to 2.6 min.", "Gaussian-process model of a hybrid's correction to the bands, 5 runs: 2 s each on 4 vCPUs (Intel Xeon), summing to 10 s.", "HSE06+SOC single point with band energies, 4 runs (6 atoms, 60 k-points, light settings): from 5.0 min (bands at 20 k-points) to 6.3 min (bands at 25 k-points) on 16 vCPUs (AMD EPYC), summing to 22 min.", "BoltzTraP2, band interpolation and Boltzmann transport (6 atoms, 12 bands, 848 irreducible k-points): 50 s on 4 vCPUs (Intel Xeon).", "BoltzTraP2, band interpolation and search for valleys (6 atoms, 12 bands, 848 irreducible k-points): 40 s on 4 vCPUs (Intel Xeon).", "Together these used 6.6 vCPU-hours."]}}